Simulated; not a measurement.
{"formula": "Ni2SnTe3", "space_group": "P-3m1", "property": "Bader charges", "method": {"name": "r²SCAN+rVV10, with Bader's analysis of the density", "program": "our DFT code", "known_error": "In our tests on over 100 crystals, our DFT code's and VASP's mean charges of an element differed by 0.01 e in the median, and by about 0.3 e at most, in perchlorates, where our DFT code's match a calculation with all the electrons."}, "notes": ["Sites are numbered by element in the order of the structure's list, and are given only where an element's atoms differ by 0.05 e or more.", "A Bader charge is not an oxidation state: in a salt it's usually smaller, and in an alloy it also counts how the atoms share the space.", "Our own script averages the atoms' charges, and gives any maximum of the density on a bond between two like atoms of a non-metal or metalloid to those atoms.", "Electrons between the atoms, as in an electride, count as an atom's unless the density has a maximum there.", "The values leave out spin–orbit coupling."], "values": {"mean_charges_e": {"Ni": -0.08, "Sn": 0.52, "Te": -0.12}, "charges_of_unlike_sites_e": {"Ni1": 0.1, "Ni2": -0.14}, "mean_basin_volumes_Å3": {"Ni": 13.3, "Sn": 23.7, "Te": 27.9}}, "structure": {"cell": {"a": 7.64, "c": 5.301}, "sites": [["Ni", "1a", 0, 0, 0], ["Ni", "3e", 0.5, 0, 0], ["Sn", "2d", "1/3", "2/3", 0.2758], ["Te", "6i", 0.1714, 0.8286, 0.7588]], "relaxed_in": "r²SCAN+rVV10", "starting_structure": "a calculated one from the Alexandria database"}, "ground_state": {"method": "r²SCAN+rVV10", "program": "our DFT code", "energy_above_hull_meV_per_atom": 45, "magnetic_order": "none"}, "run_times": {"this_property": ["Our DFT code, r²SCAN+rVV10 single point with Bader charges (12 atoms, 480 k-points): 19 s on 16 vCPUs (AMD EPYC)."]}}